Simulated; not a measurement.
{"formula": "BiSbF8", "space_group": "P2_1/m", "property": "electronic permittivity and Born charges", "method": {"name": "HSE06 perturbation theory, with the ions held, on the structure from r²SCAN+rVV10", "program": "dft", "known_error": "In our tests of HSE06 on 19 crystals without moments, the electronic permittivity was typically 2% from the measured one, and at worst 35% too low."}, "notes": ["The indices and the reflectance, at normal incidence, hold well below the gap and above the vibrations, and the polarisability is by Clausius and Mossotti's relation. A single permittivity is a mean over directions, and the single index and the reflectance follow from the mean electronic permittivity. The principal indices are listed lowest first, and the birefringence is their spread.", "Tensors have x along a and y in the plane of a and b, and a Born tensor is that of the atom at its site's listed position, with a row for each direction of the field. An element's sites are numbered in the structure's order.", "The structure's stability wasn't tested in HSE06.", "The values leave out spin–orbit coupling.", "The remaining notes are on the crystal's structure and ground state.", "Without spin–orbit coupling, the gap in r²SCAN+rVV10 of a compound of Pb, Bi or Po can be far wider than the real one, as it is in PbTe and Bi₂Te₃.", "With spin–orbit coupling a gap in r²SCAN+rVV10 is usually too narrow, so it needn't be nearer the real one than the gap without."], "values": {"electronic_permittivity": 2.43, "refractive_index": 1.56, "principal_refractive_indices": [1.527, 1.544, 1.6], "birefringence": 0.073, "reflectance_below_the_gap": 0.047, "electronic_polarisability_Å3_per_formula_unit": 11.0, "electronic_permittivity_tensor": [[2.35, 0, -0.02], [0, 2.56, 0], [-0.02, 0, 2.36]], "born_charges_e": [{"site": "Bi", "mean": 4.3, "tensor": [[3.87, 0, -0.27], [0, 5.32, 0], [-0.12, 0, 3.72]]}, {"site": "Sb", "mean": 4.43, "tensor": [[4.39, 0, 0.32], [0, 4.3, 0], [-0.02, 0, 4.6]]}, {"site": "F1", "mean": -0.82, "tensor": [[-1.08, 0, 0.09], [0, -0.63, 0], [0.11, 0, -0.75]]}, {"site": "F2", "mean": -1.02, "tensor": [[-1.34, 0, -0.63], [0, -0.63, 0], [-0.44, 0, -1.1]]}, {"site": "F3", "mean": -1.17, "tensor": [[-0.68, 0, -0.33], [0, -0.6, 0], [-0.54, 0, -2.24]]}, {"site": "F4", "mean": -1.09, "tensor": [[-1.39, 0, 0.56], [0, -0.73, 0], [0.72, 0, -1.15]]}, {"site": "F5", "mean": -1.3, "tensor": [[-1.05, 0.44, -0.03], [0.67, -2.09, -0.54], [-0.03, -0.38, -0.75]]}, {"site": "F6", "mean": -1.02, "tensor": [[-0.83, 0.34, 0.16], [0.33, -1.42, -0.25], [0.18, -0.27, -0.79]]}]}, "structure": {"cell": {"a": 6.265, "b": 6.631, "c": 7.128, "beta": 105.08}, "sites": [["Bi", "2e", 0.0764, 0.25, 0.4198], ["Sb", "2e", 0.6901, 0.25, 0.8118], ["F", "2e", 0.446, 0.25, 0.9137], ["F", "2e", 0.506, 0.25, 0.5545], ["F", "2e", 0.8831, 0.25, 0.068], ["F", "2e", 0.9546, 0.25, 0.7208], ["F", "4f", 0.1954, 0.5309, 0.6088], ["F", "4f", 0.2868, 0.0341, 0.1986]], "relaxed_in": "r²SCAN+rVV10", "starting_structure": "a guess, made by putting other elements into another crystal's structure, and relaxing or resizing it with learned potentials"}, "ground_state": {"method": "r²SCAN+rVV10", "program": "dft", "energy_above_hull_meV_per_atom": 0, "magnetic_order": "none"}, "notes_on_the_results": {"notes": ["Light that passes straight through the layers has indices of 1.541 and 1.600, which differ by 0.059.", "The remaining notes are on the crystal's structure and ground state.", "The crystal's relaxation began in space group P-1 with 20 atoms in the primitive cell, and ended within 0.03 Å of the higher symmetry of space group P2_1/m.", "An estimate puts this formula's other structure higher. It rests on a stored DFT result in the DFT code's r²SCAN+D4, shifted by a fit to the scale of the DFT code's r²SCAN+rVV10. Only the shift depends on a structure that a learned potential relaxed."]}, "run_times": {"this_property": ["HSE06 single point (20 atoms, 12 k-points): 7 s on 16 vCPUs (AMD EPYC).", "HSE06 DFPT permittivity and Born charges with their ground state (20 atoms, 12 k-points, further k-points of its own for the field's response): 3.3 min on 16 vCPUs (Intel Xeon).", "Together these used 54 vCPU-minutes."]}}